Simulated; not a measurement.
{"formula": "NaFePO4", "space_group": "Pnma", "property": "band gap", "method": {"name": "HSE06, without phonons or spin–orbit coupling", "program": "dft", "known_error": "In our tests on 44 magnetic insulators of 3d metals, HSE06 missed the measured gap, mostly an edge of absorption, by 0.7 eV on average, and was usually too wide."}, "notes": ["Excitations within a partly filled d shell can absorb light far below this gap.", "Coordinates of k are in the reciprocal axes of the conventional cell.", "The remaining notes are on the crystal's structure and ground state.", "A real form can lie above another if it is made at high pressure or temperature. DFT can also misrank two forms, as r²SCAN puts rutile above anatase, and hcp Co above bcc.", "r²SCAN+U can choose the wrong magnetic order, or give one to a crystal that really has none."], "caution": "The crystal's structure or ground state is in some doubt; see the notes after the results.", "structure": {"cell": {"a": 10.4, "b": 6.209, "c": 4.966}, "sites": [["Na", "4a", 0, 0, 0], ["Fe", "4c", 0.2143, 0.25, 0.4819], ["P", "4c", 0.3928, 0.25, 0.94], ["O", "4c", 0.0322, 0.25, 0.6647], ["O", "4c", 0.3889, 0.25, 0.2475], ["O", "8d", 0.1777, 0.5531, 0.3129]], "relaxed_in": "r²SCAN+U (U = 2.5 eV on Fe)", "starting_structure": "a measured one from the Crystallography Open Database"}, "values": {"band_gap_eV": 3.92, "gap_type": "indirect", "valence_top_at": "zone-boundary point k = (0, 0.5, 0.5)", "conduction_bottom_at": "Γ", "least_direct_gap_eV": 3.95, "least_direct_gap_at": "Γ", "sizes_of_the_largest_moments_within_atomic_spheres_μB": {"Fe": 3.48}}, "ground_state": {"method": "r²SCAN+U", "program": "dft", "energy_above_hull_meV_per_atom": 7, "band_gap_eV": 3.25, "magnetic_order": "antiferromagnetic"}, "notes_on_the_results": {"notes": ["The remaining notes are on the crystal's structure and ground state.", "The crystal lies 7 meV per atom above another structure of this formula, a measured one (COD 4001804) in space group Pnma too but with its atoms arranged differently."]}, "run_times": {"this_property": ["HSE06 single point with band energies (28 atoms, 18 k-points, bands at 6 k-points, spin-polarised): 70 s on 16 vCPUs (AMD EPYC)."]}}